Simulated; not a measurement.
{"formula": "SnTa2O6", "space_group": "C2/c", "property": "point defect", "of": {"defect": "N on O's site", "site": ["O", "8f", 0.2188, 0.062, 0.3515]}, "method": {"name": "r²SCAN supercell at one k-point, searched from several starting structures in PBEsol, relaxed in VASP, given its energies by single points in our DFT code, corrected for its size, and set against HSE06's band edges", "program": "VASP 6.6.1 for the supercells' structures, with our DFT code for their energies, our DFT code for the band edges and the permittivity, and pydefect 0.10.1 for the correction", "known_error": "Twenty-four acceptors' levels were 0.26 eV from measured ones on average, and mostly too deep, and localised holes were up to 0.8 eV too deep; formation energies were 0.5 eV off for Schottky and Frenkel pairs, nearly all in halides, and a like calculation of neutral oxygen vacancies was 0.8 eV off. All those tests but the oxygen vacancies' had VASP's energies for the supercells, and not our DFT code's. The cells weren't relaxed again in our DFT code, which would usually change the energies only slightly."}, "notes": ["Charges from +1 to −1 were calculated, in a supercell of 72 atoms whose images lie 10.4 Å apart. There, at one mean-value k-point, away from Γ, VASP relaxed nine defect structures with PBEsol, and then, with r²SCAN, the best at each charge that the defect held. A relaxation stops, often at its first step in the second functional, once it is predicted to gain under 4 meV more in the first or 8 meV in the second, and that gain is counted. One that runs out of steps may have up to 50 meV left. The size correction (after Kumagai and Oba) uses a static permittivity of 21 to 123 by axis. Of three sites it is on the one that is lowest at a charge of −1, by 0.09 and 0.21 eV in PBEsol. Its other charges were started only there, and on another site its levels may differ.", "N₂ and O₂ are taken as no richer than at 1000 K and 1 bar, and all else is at 0 K.", "Only the nearest neighbours are listed, so longer bonds may be left out. In such a compound of Ta, HSE06's gap may be too wide as well as too narrow, and the levels' depths err with it. The edges' error also passes into the formation energies of charged states, and of those with a shallow or localised carrier.", "The remaining notes are on the crystal's structure and ground state.", "The gap in r²SCAN is typically 20 to 30% too narrow, by our tests."], "caution": "Some of these results are doubtful; see the notes after them.", "values": {"host_band_gap_eV": 3.03, "stable_charges": [0, -1], "further_charges_may_be_stable": true, "transition_levels": [{"charges": "0/-1", "above_valence_band_eV": 0.59, "below_conduction_band_eV": 2.45, "kind": "hole localised at the defect"}], "formation_energy_with_fermi_level_at_valence_band_top_eV": {"0": 2.45, "-1": 3.04}, "formation_energy_with_fermi_level_in_mid_gap_eV": 1.52, "growth_for_these_energies": {"favours_the_defect": "most", "chemical_potentials_from_elements_at_0_K_eV": {"N": -1.03, "O": -3.06}, "in_equilibrium_with": ["N₂ gas at 1000 K and 1 bar", "elemental Sn", "solid Ta₂O₅ (structure by analogy)"]}, "unpaired_electrons": {"0": 1, "-1": 0}}, "structure": {"cell": {"a": 17.264, "b": 4.87, "c": 5.556, "beta": 91.38}, "sites": [["Sn", "4e", 0, 0.2289, 0.25], ["Ta", "8f", 0.1699, 0.2434, 0.6635], ["O", "8f", 0.073, 0.08, 0.5945], ["O", "8f", 0.1442, 0.4594, 0.928], ["O", "8f", 0.2188, 0.062, 0.3515]], "relaxed_in": "r²SCAN", "starting_structure": "a calculated one from the Materials Project"}, "ground_state": {"method": "r²SCAN", "program": "our DFT code", "energy_above_hull_meV_per_atom": 0, "magnetic_order": "none"}, "notes_on_the_results": {"notes": ["Aligned by the mean electrostatic potential, HSE06's valence-band top lies 0.29 eV below r²SCAN's, and its conduction-band bottom 0.33 eV above r²SCAN's, whose gap is 2.42 eV with the supercell's settings. These values leave out spin–orbit coupling, which narrows the ground state's gap by 0.05 eV. Unless it is said below, a deep level stays put while those edges move, so its depth changes by that edge's shift.", "The formation energies and levels are from single points in our DFT code with r²SCAN, at the same k-point, on the structures that VASP relaxed: the perfect cell's and the defect's at charges of +1 and −1, and also as the trapped hole distorts it. The elements' energies are our DFT code's too, as the chemical potentials are. The structures, the spins, the orbitals that decide which states count and the relaxation that follows a capture are VASP's. So are r²SCAN's own gap and band edges above, and the energy by which the perfect crystal traps a carrier, which therefore compares only roughly with the energies here.", "At the level (0/−1) the hole is localised on a single Sn (one with 4 O neighbours). Its energy is taken from the orbital that it empties, in the distorted cell with that orbital filled, since r²SCAN would spread it out, and moves with the valence-band top from r²SCAN to HSE06. In our tests holes that spread this far over their neighbours came out 0.2 to 0.3 eV too deep in a cell of the usual size. It isn't known whether the defect can turn positive, since no starting structure put a second hole into the first one's distortion.", "At a charge of −1, it has 3 Ta at 1.95 to 2.07 Å, where O had 3 Ta at 1.99 to 2.15 Å. At a charge of 0 the defect has the localised hole. 45% of its orbital is on one Sn, with 16% in all on two O nearby. The Sn's 4 bonds to O, of 2.16 to 2.40 Å, shorten by between 0.12 and 0.16 Å. The Sn moves 0.22 Å relative to those neighbours.", "The following capture's numbers are only for information, and aren't settled, since the carrier is loosely trapped, and in GaN such a one's emission came out 0.8 eV too low. At a charge of 0 the defect can capture an electron from the conduction-band bottom, which frees 2.45 eV. The atoms then move, by 2.8 amu^½ Å in mass-weighted distance, and give 0.79 eV to phonons, so the emission peaks at 1.65 eV. Of that relaxation, 0.27 eV is the correction for the cell's size, mostly for the ions' polarisation beyond it. The motion and its forces are only those within the cell. By the forces that set off that motion, the phonons' mean energy is 60 meV, and so the Huang–Rhys factor is 13. That makes the band 0.52 eV wide at half its height in the cold, and 0.57 eV at 300 K. The two states' parabolas cross 0.86 eV up, which is the classical barrier to capture without light. Any error in HSE06's gap passes into these energies.", "By this method a hole also traps itself in the perfect crystal, by 0.38 eV, so no more than the rest of its depth binds it to the defect.", "With the Fermi level at the valence-band top, the formation energy is 5.51 eV at a charge of +1. By these runs that charge is never stable, and in a larger cell the defect may not keep it.", "The remaining notes are on the crystal's structure and ground state.", "The crystal's relaxation began in space group Cc with 18 atoms in the primitive cell, and ended within 0.03 Å of the higher symmetry of space group C2/c."]}, "run_times": {"this_property": ["Our DFT code, r²SCAN single point, 5 runs: from 8 s (18 atoms, 36 k-points) to 46 s (72 atoms, 1 k-point, charged cell) on 4 vCPUs, summing to 2.7 min.", "Our DFT code, HSE06 single point with band energies (18 atoms, 36 k-points, bands at 3 k-points): 67 s on 16 vCPUs (AMD EPYC).", "Our DFT code, r²SCAN single point with band energies, 2 runs (18 atoms, 100 k-points): 13 s (bands at 4 k-points) and 31 s (bands at 14 k-points) on 4 vCPUs.", "Our DFT code, r²SCAN DFPT Γ-point phonons, permittivity and Born charges with their ground state (18 atoms, 72 k-points, further k-points of its own for the field's response): 49 s on 16 vCPUs (AMD EPYC).", "pydefect, finite-size charge corrections, 16 runs: 2 to 3 s each on 4 vCPUs (AMD EPYC), summing to 35 s.", "Its runs, timed or not, include those on the perfect crystal, and any on an element, but not those behind its hull of competing phases."]}}